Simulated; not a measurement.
{"formula": "Cs2NpCl4F2", "space_group": "I4/mmm", "property": "magnetic ground state among collinear orders", "method": {"name": "r²SCAN+U (U = 1 eV on Np)", "program": "dft", "known_error": "Our tests don't give its error for the magnetic order of a compound of Np or Pu, and it can choose the wrong order, or give one to a crystal that really has none."}, "notes": ["The moments are spins alone, and a site's is that within a sphere whose radius is about 0.4 of its atom's shortest bond.", "The values with spin–orbit coupling rest on a further run, with no atom moved and the spins started along c. All the others leave it out. A small change in an actinide's spin doesn't show that the coupling matters little.", "The moments on neptunium are the spins alone, without the orbital moment, which opposes the spin and is usually as large or larger. The real moments on neptunium, and their order, may be quite different, or they may vanish.", "With spin–orbit coupling a gap in r²SCAN+U is usually too narrow, so it needn't be nearer the real one than the gap without."], "caution": "Some of these results are doubtful; see the notes after them.", "values": {"magnetic_order": "ferromagnetic", "kind_of_order_is_decided_in_this_method": false, "net_moment_μB_per_formula_unit": 3.0, "magnetisation_T": 0.12, "site_moments_μB": {"Np": 2.51}, "with_spin_orbit": {"sizes_of_spin_moments_μB": {"Np": 2.39}, "net_spin_moment_μB_per_formula_unit": 2.88}, "without_it_on_the_same_k_points": {"sizes_of_spin_moments_μB": {"Np": 2.51}, "net_spin_moment_μB_per_formula_unit": 3.0}, "list_of_orders": [{"order": "spins opposed in all of the Np–Np pairs at 7.34 Å", "energy_meV_per_magnetic_atom": -0.1}, {"order": "parallel spins", "energy_meV_per_magnetic_atom": 0}, {"order": "spins opposed in half of the Np–Np pairs at 7.34 Å", "energy_meV_per_magnetic_atom": 0.0}, {"order": "no moments", "energy_meV_per_magnetic_atom": 3250}]}, "structure": {"cell": {"a": 7.624, "c": 9.949}, "sites": [["Cs", "4d", 0, 0.5, 0.25], ["Np", "2a", 0, 0, 0], ["Cl", "8h", 0.2463, 0.2463, 0], ["F", "4e", 0, 0, 0.2096]], "relaxed_in": "r²SCAN+U (U = 1 eV on Np)", "starting_structure": "a calculated one, made by putting other elements into a structure from the Materials Project or the Crystallography Open Database and relaxing it with the learned potential PET-OMat"}, "ground_state": {"method": "r²SCAN+U", "program": "dft", "energy_above_hull_meV_per_atom": 38}, "notes_on_the_results": {"notes": ["By their coarse meshes of k-points, the list's energies can be several meV off.", "The magnetic order is undecided, since the lowest states are too close to rank with confidence. One of them has opposed spins and no net moment, and the values are for another. The spins lie 7.3 Å or more apart and hardly couple, so they would be paramagnetic at all but the lowest temperatures.", "This is the lowest state found from four collinear starts. The list's distances and energies, per Np, are from rougher runs with fewer k-points, on the structure relaxed from parallel spins. With the full k-points, and relaxed only where that promised a gain, the best other state lies within 0.1 meV per Np of it. In the rougher runs, an opposed order at 0.0 meV per Np has a gap in r²SCAN+U that is 0.08 eV wider than parallel spins'. In the list, the state at +3250 is a metal.", "The electrons with a U may settle in several states, and this is the lowest that a search found in this cell. A run that starts from free atoms' orbitals, with high parallel spins, ends instead in a metal. That lies 118 meV per atom above the lowest state that a search of the orbitals finds, with both on a starting guess that a learned potential had relaxed and DFT hadn't."]}}